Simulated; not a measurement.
{"formula": "Pt2AuB", "space_group": "R3m", "property": "optical response and colour of a metal", "method": {"name": "r²SCAN", "program": "dft", "known_error": "In our tests on 21 metals, its reflectance near 633 nm missed the measured one by 4 percentage points in the median, but by 19 to 28 in copper, TiN and AuAl₂, and in an earlier test by 38 in VN."}, "notes": ["The spectrum is that of independent particles, without local fields or spin–orbit coupling. The free electrons' damping isn't calculated, but taken as 0.1 eV. The transitions between bands are smeared by 0.1 eV, and their lifetimes, which would smooth peaks and dips, are left out.", "A reflectance is a flat surface's at normal incidence, and the colour is that of its mirror reflection in daylight. They and ε are means over polarisations. The film is free-standing and has that mean ε, and the sunlight is AM1.5G. The sphere is far smaller than the wavelength, and a value for a range is a mean over photon energy.", "r²SCAN puts the filled d bands of Au too high, so any transitions from them begin too low, in a true metal by some tenths of an eV.", "The lowest plasmon is taken as the first energy at which ε₁ rises through zero with an ε₂ under 2, or under 5 if that zero is sharp. The strongest peak of energy loss can lie far higher. Over 8 eV ε₁ often grazes zero, so the plasmon can be many eV wide, and another zero could have counted. Its energy hasn't been tested against measurement."], "values": {"unscreened_plasma_energy_of_free_electrons_eV": 5.21, "least_unscreened_plasma_energy_over_polarisations_eV": 4.4, "polarisation_of_plasmon_and_onset": "along c", "lowest_plasmon_eV": 21.11, "interband_onset_eV": null, "reflectance_percent": {"450 nm": 47, "550 nm": 54, "633 nm": 57, "650 nm": 57}, "permittivity_at_633_nm": {"ε1": -2.2, "ε2": 21}, "interband_ε2": {"0.5 eV": 11, "0.75 eV": 26, "1 eV": 28, "1.25 eV": 27, "1.5 eV": 27, "2 eV": 20, "3 eV": 9.9, "5 eV": 8.6}, "plasmonic_quality_−ε1/ε2_at_633_nm": 0.11, "colour_CIELAB": {"L*": 78, "a*": -1, "b*": 7, "C*": 7}, "sunlight_absorbed_by_an_opaque_piece_percent": 41, "daylight_through_a_10_nm_film_percent": 25, "width_of_hyperbolic_range_eV": 0.0, "absorption_of_a_small_sphere_in_water_um2_per_um3": {"400 to 700 nm": 19, "700 to 1350 nm": 4.9}, "mean_interband_ε2_from_800_to_2500_nm": 26}, "structure": {"cell": {"a": 3.22, "c": 19.357}, "sites": [["Pt", "3a", 0, 0, 0], ["Pt", "3a", 0, 0, 0.2203], ["Au", "3a", 0, 0, 0.4435], ["B", "3a", 0, 0, 0.6114]], "relaxed_in": "r²SCAN", "starting_structure": "a calculated one from the Alexandria database"}, "ground_state": {"method": "r²SCAN", "program": "dft", "energy_above_hull_meV_per_atom": 100, "magnetic_order": "none"}, "notes_on_the_results": {"notes": ["The free electrons' plasma energy is 5.21 eV (4.4 across c and 6.5 along c). The plasmon is given for light polarised along c, where the crystal conducts best. That polarisation's ε₁ first rises through zero at 2.63 eV, but with an ε₂ of 9.2 that is too damped to count as a plasmon. The lowest zero that is sharp, or has little loss, is the plasmon at 21.11 eV.", "Up to 8 eV, the mean ε₂ of the transitions between bands has a local peak of 32 at 1.4 eV. For light polarised along c, the ε₂ of the transitions between bands is already over 1 at 0.3 eV, the lowest energy that is looked at, so no onset is given. A clear window, in which it stays under 1 just above the plasmon, is looked for only where the plasmon lies under 5 eV.", "At 633 nm, depending on the polarisation, it reflects 59% across c and 51% along c, a contrast of 8 points.", "The absorption of a small sphere of it in water has no strong, clear peak between 0.5 and 5 eV, but rises to 45 μm² per μm³ by 5 eV. The sphere's plasmon needs ε₁ near −3.5 and a small ε₂.", "From 0.60 eV to 1.46 eV, ε₁ is negative for one polarisation and positive for another, and that is the widest of several such stretches. But to count as hyperbolic it has to be larger in size than ε₂ in both, and no such range is 0.05 eV wide. Within that stretch it comes nearest at 1.00 eV, where ε is 13 + 33i across c and −28 + 25i along c."]}, "run_times": {"this_property": ["r²SCAN single point with independent-particle optics (4 atoms, 1,323 k-points, 59 bands, k·p interpolation between the k-points): 61 s on 4 vCPUs (Intel Xeon)."]}}